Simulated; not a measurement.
{"formula": "Sr2La2O5", "space_group": "Cmce", "property": "Seebeck coefficient against doping and temperature", "of": {"carriers": "electrons"}, "method": {"name": "Boltzmann equation at a constant relaxation time, on HSE06's bands with spin–orbit coupling, as our own script fitted them to its levels and r²SCAN's", "program": "The DFT code and BoltzTraP2 26.3.1", "known_error": "In our only tests with gaps over 1 eV in r²SCAN, on three oxides and TiCoSb, whose gaps reach 2.2 eV, it fell short of all 14 measured coefficients, typically by a third."}, "notes": ["BoltzTraP2 interpolated the bands from 96 k-points that symmetry leaves distinct, and misses further points near the edges by about 1 meV.", "Each mass is that of one parabolic band with as many electrons and the same conductivity or Seebeck coefficient.", "The values without an axis are for grains of all orientations side by side.", "While one sign of carrier conducts, the coefficient depends on how the relaxation time changes with energy, and not on its length. The second set of values has scattering in proportion to the density of states, which in doped crystals missed measurements by more, nearly always falling short, and sometimes had the wrong sign.", "The highest power factor is sought among the dopings of 10¹⁷ to 10²¹ per cm³ that give the coefficient the carriers' own sign, and leave the Fermi level within 0.5 eV of the gap.", "Doping only moves the Fermi level in the static crystal's bands, which is crude at 10²¹ per cm³. Phonon drag and polarons are left out, and whether the crystal can be so doped or so heated isn't calculated.", "The remaining notes are on the crystal's structure and ground state.", "The gap in r²SCAN is typically 20 to 30% too narrow, by our tests."], "structure": {"cell": {"a": 12.277, "b": 6.821, "c": 6.858}, "sites": [["Sr", "8d", 0.2063, 0, 0], ["La", "8f", 0, 0.1673, 0.667], ["O", "4a", 0, 0, 0], ["O", "16g", 0.13, 0.1585, 0.3481]], "relaxed_in": "r²SCAN", "starting_structure": "a calculated one from the Alexandria database"}, "values": {"net_doping_per_cm3": [1e+18, 1e+19, 1e+20, 1e+21], "seebeck_coefficient_microvolt_per_K": {"300 K": [-539, -342, -158, -38], "600 K": [-626, -429, -235, -72], "900 K": [-673, -475, -279, -98]}, "seebeck_coefficient_with_scattering_by_density_of_states_microvolt_per_K": {"300 K": [-492, -296, -120, -28], "600 K": [-580, -382, -192, -50], "900 K": [-630, -432, -237, -68]}, "seebeck_coefficient_by_axis_microvolt_per_K": {"a": {"300 K": [-542, -344, -155, -19], "600 K": [-610, -412, -215, -48], "900 K": [-650, -452, -254, -82]}, "b": {"300 K": [-544, -347, -163, -41], "600 K": [-634, -436, -243, -75], "900 K": [-679, -481, -284, -98]}, "c": {"300 K": [-535, -339, -156, -37], "600 K": [-624, -426, -233, -72], "900 K": [-672, -474, -278, -100]}}, "conductivity_over_relaxation_time_1e18_per_ohm_m_s": {"300 K": [0.024, 0.24, 2.4, 21], "600 K": [0.023, 0.23, 2.3, 20], "900 K": [0.022, 0.22, 2.1, 19]}, "conductivity_over_relaxation_time_by_axis_1e18_per_ohm_m_s": {"a": {"300 K": [0.0069, 0.069, 0.7, 3.9], "600 K": [0.0062, 0.062, 0.6, 3.8], "900 K": [0.0053, 0.053, 0.51, 3.5]}, "b": {"300 K": [0.026, 0.26, 2.6, 26], "600 K": [0.026, 0.26, 2.6, 25], "900 K": [0.025, 0.25, 2.5, 23]}, "c": {"300 K": [0.04, 0.4, 3.9, 33], "600 K": [0.037, 0.37, 3.7, 31], "900 K": [0.035, 0.35, 3.4, 30]}}, "fermi_level_above_the_conduction_band_bottom_eV": {"300 K": [-0.1, -0.04, 0.04, 0.24], "600 K": [-0.25, -0.13, 0.0, 0.23], "900 K": [-0.42, -0.25, -0.06, 0.21]}, "conductivity_mass_in_electron_masses": {"300 K": [1.2, 1.2, 1.2, 1.4], "600 K": [1.2, 1.2, 1.2, 1.4], "900 K": [1.3, 1.3, 1.3, 1.5]}, "seebeck_mass_in_electron_masses": {"300 K": [1.4, 1.4, 1.4, 1.3], "600 K": [1.4, 1.4, 1.4, 1.2], "900 K": [1.3, 1.3, 1.3, 1.2]}, "highest_power_factor_over_relaxation_time_1e10_W_per_m_K2_s": {"300 K": 6.1, "600 K": 15, "900 K": 23}, "doping_at_that_power_factor_per_cm3": {"300 K": 1e+20, "600 K": 3e+20, "900 K": 4e+20}, "seebeck_coefficient_at_that_power_factor_microvolt_per_K": {"300 K": -135, "600 K": -150, "900 K": -166}, "gap_of_these_bands_eV": 4.91}, "ground_state": {"method": "r²SCAN", "program": "dft", "energy_above_hull_meV_per_atom": 60, "magnetic_order": "none"}, "notes_on_the_results": {"notes": ["The bands are r²SCAN's, corrected by a fit to HSE06's own levels at 38 k-points. Near the edges the fit misses a point that is left out of it by about 4 meV, on average.", "The bands have a gap of 4.91 eV, against a gap of 3.89 eV in r²SCAN with spin–orbit coupling. HSE06 places f bands only roughly, so these results would be unreliable if the narrow f bands of La lay near a band edge, which this calculation doesn't tell.", "Within 0.3 eV of their bottom, the conduction bands have minima at the zone-boundary point k = (1, 0, 0) (one valley). Here k is in the reciprocal axes of the conventional cell. Valleys with a barrier of under 15 meV between them count as one."]}, "run_times": {"this_property": ["r²SCAN+SOC single point with band energies, 3 runs (18 atoms, 36 k-points): from 9 s (bands at 8 k-points) to 54 s (bands at 84 k-points) on 16 vCPUs (AMD EPYC), summing to 90 s.", "Gaussian-process model of a hybrid's correction to the bands, 3 runs: 1 to 3 s each on 4 vCPUs (Intel Xeon), summing to 6 s.", "HSE06+SOC single point with band energies, 4 runs (18 atoms, 3×3×3 k-mesh, light settings): from 63 s (bands at 9 k-points) to 76 s (bands at 6 k-points) on 32 vCPUs (AMD EPYC), summing to 4.8 min.", "BoltzTraP2, band interpolation and Boltzmann transport (18 atoms, 18 bands, 96 irreducible k-points): 6 s on 4 vCPUs (Intel Xeon).", "BoltzTraP2, band interpolation and search for valleys (18 atoms, 18 bands, 96 irreducible k-points): 3 s on 4 vCPUs (Intel Xeon).", "Together these used 3.0 vCPU-hours."]}}